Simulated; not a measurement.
{"formula": "NdPdP", "space_group": "P6_3/mmc", "property": "orbital make-up of the electronic states", "method": {"name": "r²SCAN, with Löwdin's projections of the states", "program": "our DFT code", "known_error": "In our tests on 61 crystals, our DFT code and VASP agreed within 0.05 eV on a centre and 1 point on a share nine times in ten, but another choice of orbitals often changes a share by 10 to 60% of itself, and typically moves a centre by 0.1 eV, or by 0.3 for an early metal's d and 0.7 for a metal's p."}, "notes": ["Our DFT code projects the states on free atoms' orbitals, made orthogonal by Löwdin's method, and our own script averages over energy, so counts and shares are approximate.", "A shell's centre is the mean energy of the middle 80% of its filled states, over all its element's atoms, and its marks are the means around their 10% and 90% points. Its count includes its share of the bonds, so a formally empty shell has one too.", "Energies are from the Fermi level, and states are counted down to −12 eV, or −17 for Nd 5d and P 3p. A shell may have gaps between its marks, so its centre is a mean and needn't be a level. Weight in a distant band can pull a mark far out, and the centre too.", "Densities of states are of both spins, and are converged to about 5%, except beside narrow peaks and in dips. Those at the Fermi level are averaged over about 0.1 eV, so beside a steep edge they take in its tail.", "The rest of the states lies in shells that aren't named, such as most elements' outer s, or in no orbital, as between the atoms. Most metals' empty p shells aren't projected on, so their neighbours' counts and shares take in part of that weight.", "The d shell of Nd is wide enough to take in part of the neighbours' states, so its weight in the filled states and at the Fermi level can be too high.", "The remaining notes are on the crystal's structure and ground state.", "Nd is calculated as trivalent, with its 4f electrons held in the core, so their moment and levels are left out. Its PAW file is pslibrary's, regenerated with an added f projector that was set by agreement with VASP."], "structure": {"cell": {"a": 4.213, "c": 7.886}, "sites": [["Nd", "2a", 0, 0, 0], ["Pd", "2c", "1/3", "2/3", 0.25], ["P", "2d", "1/3", "2/3", 0.75]], "relaxed_in": "r²SCAN", "starting_structure": "a measured one from the Crystallography Open Database"}, "values": {"filled_shells": {"Nd 5d": {"electrons_per_atom": 2.0, "centre_eV": -3.21, "lower_mark_eV": null, "upper_mark_eV": -0.9}, "Pd 4d": {"electrons_per_atom": 9.3, "centre_eV": -3.85, "lower_mark_eV": -5.4, "upper_mark_eV": -2.0}, "P 3p": {"electrons_per_atom": 3.9, "centre_eV": -3.62, "lower_mark_eV": -5.8, "upper_mark_eV": -1.3}}, "states_at_the_fermi_level_per_eV_per_atom": 0.3, "mean_states_per_eV_per_atom_in_ranges_from_the_fermi_level": {"−1.5 to 0 eV": 0.4, "−0.3 to 0 eV": 0.17, "0 to 0.3 eV": 0.56, "0 to 1.5 eV": 0.42}, "shares_at_the_fermi_level_percent": {"Nd 5d": 64, "P 3p": 13, "Pd 4d": 10, "the rest": 14}, "states_at_the_fermi_level_per_eV_per_atom_of_its_element": {"Nd 5d": 0.57, "Pd 4d": 0.088, "P 3p": 0.11}}, "ground_state": {"method": "r²SCAN", "program": "our DFT code", "energy_above_hull_meV_per_atom": 0, "magnetic_order_without_4f_moments": "none"}, "notes_on_the_results": {"notes": ["Part of Nd 5d lies far down, among the s bands, which pull its lower mark down to −8.1 eV, so that isn't given as a value.", "Within 1.5 eV of the Fermi level the density of states, per eV and atom and averaged over about 0.1 eV, is highest (1.24) at −1.40 eV. It stays above half of that from −1.98 to −1.23 eV, which reaches beyond those 1.5 eV. Within 1.5 eV of the Fermi level it is lowest (0.12) at the upper end of that range."]}, "run_times": {"this_property": ["Our DFT code, r²SCAN single point with density of states (6 atoms, 500 k-points, 2,916-point k-mesh for the density of states): 25 s on 4 vCPUs (AMD EPYC)."]}}